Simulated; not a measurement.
{"series": "Responses to fields and strains: ZnO with 2 Li on cation sites and 2 X on cation sites, in a cell of 48 formula units, stress-free", "what_changes": "the element X", "about": "These values are gathered from the members' own records, and the series may have further members that aren't given here. A pair of members is compared in the methods that have both. The methods disagree on it if two put it in opposite orders, each by more than any stated margin, and it's otherwise too close to tell if one is within that margin. Signs are counted likewise. A percentage is null where the mean size is within the margin. Agreement between methods doesn't show that they're right.", "quantities": [{"quantity": "the wurtzite phase's static permittivity along c", "methods_and_checks": ["DFT, for one domain at 0 K, from structures that the learned potential PET-MAD proposed. Each functional has its own relaxations. Against measurements, the static permittivity of stress-free cells in r²SCAN+rVV10 had errors of +12 to +18% (2 values) in ZnO and its alloys."], "members": [{"member": "B", "r²SCAN+rVV10": 9.55, "r²SCAN": 9.72, "PBEsol": 10.7, "LDA": 9.98, "HSE06": 9.27}, {"member": "Al", "r²SCAN+rVV10": 9.35, "r²SCAN": 9.49, "PBEsol": 10.49, "LDA": 9.8, "HSE06": 9.03}, {"member": "Ga", "r²SCAN+rVV10": 9.47, "r²SCAN": 9.61, "PBEsol": 10.68, "LDA": 9.99, "HSE06": 9.1}, {"member": "In", "r²SCAN+rVV10": 9.8, "r²SCAN": 9.91, "PBEsol": 11.12, "LDA": 10.4, "HSE06": 9.31}, {"member": "Sc", "r²SCAN+rVV10": 9.65, "r²SCAN": 9.78, "PBEsol": 10.71, "LDA": 10.04, "HSE06": 9.31}, {"member": "Y", "r²SCAN+rVV10": 10.1, "r²SCAN": 10.21, "PBEsol": 11.12, "LDA": 10.45, "HSE06": 9.71}], "agreement": {"margin": 0.05, "all methods": {"on_each_member's_sign": {"agree": 6, "disagree": 0}, "on_each_pair's_order": {"agree": 9, "disagree": 0, "too_close_to_tell": 6}}, "r²SCAN against r²SCAN+rVV10": {"on_each_member's_sign": {"agree": 6, "disagree": 0}, "on_each_pair's_order": {"agree": 15, "disagree": 0}, "mean_difference": 0.133, "mean_absolute_difference_as_percent_of_the_mean_size": 1.4, "mean_absolute_difference_in_changes_between_members_as_percent_of_their_mean_size": 8.3}, "PBEsol against r²SCAN+rVV10": {"on_each_member's_sign": {"agree": 6, "disagree": 0}, "on_each_pair's_order": {"agree": 11, "disagree": 0, "too_close_to_tell": 4}, "mean_difference": 1.15, "mean_absolute_difference_as_percent_of_the_mean_size": 11.9, "mean_absolute_difference_in_changes_between_members_as_percent_of_their_mean_size": 40.5}, "LDA against r²SCAN+rVV10": {"on_each_member's_sign": {"agree": 6, "disagree": 0}, "on_each_pair's_order": {"agree": 12, "disagree": 0, "too_close_to_tell": 3}, "mean_difference": 0.457, "mean_absolute_difference_as_percent_of_the_mean_size": 4.7, "mean_absolute_difference_in_changes_between_members_as_percent_of_their_mean_size": 34.3}, "HSE06 against r²SCAN+rVV10": {"on_each_member's_sign": {"agree": 6, "disagree": 0}, "on_each_pair's_order": {"agree": 12, "disagree": 0, "too_close_to_tell": 3}, "mean_difference": -0.365, "mean_absolute_difference_as_percent_of_the_mean_size": 3.8, "mean_absolute_difference_in_changes_between_members_as_percent_of_their_mean_size": 26.7}}}, {"quantity": "the wurtzite phase's e33, in C/m²", "methods_and_checks": ["DFT, for one domain at 0 K, from structures that the learned potential PET-MAD proposed. Each functional has its own relaxations. Against measurements, the constants e of stress-free cells in r²SCAN+rVV10 had errors of +9 to +43% (3 values) in ZnO and its alloys."], "members": [{"member": "B", "r²SCAN+rVV10": 1.28, "r²SCAN": 1.21, "PBEsol": 1.19, "LDA": 1.26, "HSE06": 1.11}, {"member": "Al", "r²SCAN+rVV10": 1.31, "r²SCAN": 1.24, "PBEsol": 1.22, "LDA": 1.3, "HSE06": 1.14}, {"member": "Ga", "r²SCAN+rVV10": 1.32, "r²SCAN": 1.25, "PBEsol": 1.23, "LDA": 1.3, "HSE06": 1.15}, {"member": "In", "r²SCAN+rVV10": 1.41, "r²SCAN": 1.34, "PBEsol": 1.31, "LDA": 1.39, "HSE06": 1.23}, {"member": "Sc", "r²SCAN+rVV10": 1.41, "r²SCAN": 1.33, "PBEsol": 1.3, "LDA": 1.37, "HSE06": 1.23}, {"member": "Y", "r²SCAN+rVV10": 1.59, "r²SCAN": 1.5, "PBEsol": 1.46, "LDA": 1.55, "HSE06": 1.38}], "agreement": {"margin": 0.015, "all methods": {"on_each_member's_sign": {"agree": 6, "disagree": 0}, "on_each_pair's_order": {"agree": 13, "disagree": 0, "too_close_to_tell": 2}}, "r²SCAN against r²SCAN+rVV10": {"on_each_member's_sign": {"agree": 6, "disagree": 0}, "on_each_pair's_order": {"agree": 13, "disagree": 0, "too_close_to_tell": 2}, "mean_difference": -0.075, "mean_absolute_difference_as_percent_of_the_mean_size": 5.4, "mean_absolute_difference_in_changes_between_members_as_percent_of_their_mean_size": 6.7}, "PBEsol against r²SCAN+rVV10": {"on_each_member's_sign": {"agree": 6, "disagree": 0}, "on_each_pair's_order": {"agree": 13, "disagree": 0, "too_close_to_tell": 2}, "mean_difference": -0.102, "mean_absolute_difference_as_percent_of_the_mean_size": 7.3, "mean_absolute_difference_in_changes_between_members_as_percent_of_their_mean_size": 13.9}, "LDA against r²SCAN+rVV10": {"on_each_member's_sign": {"agree": 6, "disagree": 0}, "on_each_pair's_order": {"agree": 13, "disagree": 0, "too_close_to_tell": 2}, "mean_difference": -0.025, "mean_absolute_difference_as_percent_of_the_mean_size": 1.8, "mean_absolute_difference_in_changes_between_members_as_percent_of_their_mean_size": 10.8}, "HSE06 against r²SCAN+rVV10": {"on_each_member's_sign": {"agree": 6, "disagree": 0}, "on_each_pair's_order": {"agree": 13, "disagree": 0, "too_close_to_tell": 2}, "mean_difference": -0.18, "mean_absolute_difference_as_percent_of_the_mean_size": 13.0, "mean_absolute_difference_in_changes_between_members_as_percent_of_their_mean_size": 12.4}}}, {"quantity": "the wurtzite phase's d33 with its plane clamped, in pm/V", "methods_and_checks": ["DFT, for one domain at 0 K, from structures that the learned potential PET-MAD proposed. Each functional has its own relaxations. Against measurements, the constants d of stress-free cells in r²SCAN+rVV10 had errors of +71 to +122% (2 values) in ZnO and its alloys."], "members": [{"member": "B", "r²SCAN+rVV10": 5.8, "r²SCAN": 5.54, "PBEsol": 5.57, "LDA": 5.37, "HSE06": 5.13}, {"member": "Al", "r²SCAN+rVV10": 6.11, "r²SCAN": 5.84, "PBEsol": 5.89, "LDA": 5.69, "HSE06": 5.43}, {"member": "Ga", "r²SCAN+rVV10": 6.19, "r²SCAN": 5.92, "PBEsol": 5.95, "LDA": 5.74, "HSE06": 5.49}, {"member": "In", "r²SCAN+rVV10": 6.94, "r²SCAN": 6.62, "PBEsol": 6.61, "LDA": 6.37, "HSE06": 6.09}, {"member": "Sc", "r²SCAN+rVV10": 7.08, "r²SCAN": 6.71, "PBEsol": 6.61, "LDA": 6.4, "HSE06": 6.2}, {"member": "Y", "r²SCAN+rVV10": 8.47, "r²SCAN": 8.02, "PBEsol": 7.92, "LDA": 7.68, "HSE06": 7.37}], "agreement": {"margin": 0.05, "all methods": {"on_each_member's_sign": {"agree": 6, "disagree": 0}, "on_each_pair's_order": {"agree": 13, "disagree": 0, "too_close_to_tell": 2}}, "r²SCAN against r²SCAN+rVV10": {"on_each_member's_sign": {"agree": 6, "disagree": 0}, "on_each_pair's_order": {"agree": 15, "disagree": 0}, "mean_difference": -0.323, "mean_absolute_difference_as_percent_of_the_mean_size": 4.8, "mean_absolute_difference_in_changes_between_members_as_percent_of_their_mean_size": 7.6}, "PBEsol against r²SCAN+rVV10": {"on_each_member's_sign": {"agree": 6, "disagree": 0}, "on_each_pair's_order": {"agree": 14, "disagree": 0, "too_close_to_tell": 1}, "mean_difference": -0.34, "mean_absolute_difference_as_percent_of_the_mean_size": 5.0, "mean_absolute_difference_in_changes_between_members_as_percent_of_their_mean_size": 14.5}, "LDA against r²SCAN+rVV10": {"on_each_member's_sign": {"agree": 6, "disagree": 0}, "on_each_pair's_order": {"agree": 13, "disagree": 0, "too_close_to_tell": 2}, "mean_difference": -0.557, "mean_absolute_difference_as_percent_of_the_mean_size": 8.2, "mean_absolute_difference_in_changes_between_members_as_percent_of_their_mean_size": 16.0}, "HSE06 against r²SCAN+rVV10": {"on_each_member's_sign": {"agree": 6, "disagree": 0}, "on_each_pair's_order": {"agree": 15, "disagree": 0}, "mean_difference": -0.813, "mean_absolute_difference_as_percent_of_the_mean_size": 12.0, "mean_absolute_difference_in_changes_between_members_as_percent_of_their_mean_size": 17.0}}}, {"quantity": "the wurtzite phase's thickness coupling kt², in %", "methods_and_checks": ["DFT, for one domain at 0 K, from structures that the learned potential PET-MAD proposed. Each functional has its own relaxations. This quantity wasn't checked against measurements in ZnO."], "members": [{"member": "B", "r²SCAN+rVV10": 8.1, "r²SCAN": 7.2, "PBEsol": 6.5, "LDA": 7.1, "HSE06": 6.5}, {"member": "Al", "r²SCAN+rVV10": 8.8, "r²SCAN": 7.9, "PBEsol": 7.2, "LDA": 7.8, "HSE06": 7.2}, {"member": "Ga", "r²SCAN+rVV10": 8.9, "r²SCAN": 8.0, "PBEsol": 7.2, "LDA": 7.8, "HSE06": 7.3}, {"member": "In", "r²SCAN+rVV10": 10.2, "r²SCAN": 9.2, "PBEsol": 8.1, "LDA": 8.8, "HSE06": 8.3}, {"member": "Sc", "r²SCAN+rVV10": 10.5, "r²SCAN": 9.4, "PBEsol": 8.3, "LDA": 9.0, "HSE06": 8.5}, {"member": "Y", "r²SCAN+rVV10": 13.1, "r²SCAN": 11.8, "PBEsol": 10.5, "LDA": 11.4, "HSE06": 10.6}], "agreement": {"margin": 0.15, "all methods": {"on_each_member's_sign": {"agree": 6, "disagree": 0}, "on_each_pair's_order": {"agree": 14, "disagree": 0, "too_close_to_tell": 1}}, "r²SCAN against r²SCAN+rVV10": {"on_each_member's_sign": {"agree": 6, "disagree": 0}, "on_each_pair's_order": {"agree": 14, "disagree": 0, "too_close_to_tell": 1}, "mean_difference": -1.02, "mean_absolute_difference_as_percent_of_the_mean_size": 10.2, "mean_absolute_difference_in_changes_between_members_as_percent_of_their_mean_size": 8.6}, "PBEsol against r²SCAN+rVV10": {"on_each_member's_sign": {"agree": 6, "disagree": 0}, "on_each_pair's_order": {"agree": 14, "disagree": 0, "too_close_to_tell": 1}, "mean_difference": -1.97, "mean_absolute_difference_as_percent_of_the_mean_size": 19.8, "mean_absolute_difference_in_changes_between_members_as_percent_of_their_mean_size": 22.9}, "LDA against r²SCAN+rVV10": {"on_each_member's_sign": {"agree": 6, "disagree": 0}, "on_each_pair's_order": {"agree": 14, "disagree": 0, "too_close_to_tell": 1}, "mean_difference": -1.28, "mean_absolute_difference_as_percent_of_the_mean_size": 12.9, "mean_absolute_difference_in_changes_between_members_as_percent_of_their_mean_size": 16.9}, "HSE06 against r²SCAN+rVV10": {"on_each_member's_sign": {"agree": 6, "disagree": 0}, "on_each_pair's_order": {"agree": 14, "disagree": 0, "too_close_to_tell": 1}, "mean_difference": -1.87, "mean_absolute_difference_as_percent_of_the_mean_size": 18.8, "mean_absolute_difference_in_changes_between_members_as_percent_of_their_mean_size": 19.1}}}, {"quantity": "the wurtzite phase's C33, in GPa", "methods_and_checks": ["DFT, for one domain at 0 K, from structures that the learned potential PET-MAD proposed. Each functional has its own relaxations. Against measurements, the stiffness of stress-free cells in r²SCAN+rVV10 had errors of −19 to +14% (5 values) in ZnO and its alloys."], "members": [{"member": "B", "r²SCAN+rVV10": 221.0, "r²SCAN": 218.0, "PBEsol": 214.0, "LDA": 235.0, "HSE06": 216.0}, {"member": "Al", "r²SCAN+rVV10": 214.0, "r²SCAN": 213.0, "PBEsol": 208.0, "LDA": 228.0, "HSE06": 210.0}, {"member": "Ga", "r²SCAN+rVV10": 213.0, "r²SCAN": 211.0, "PBEsol": 206.0, "LDA": 227.0, "HSE06": 209.0}, {"member": "In", "r²SCAN+rVV10": 203.0, "r²SCAN": 202.0, "PBEsol": 199.0, "LDA": 218.0, "HSE06": 201.0}, {"member": "Sc", "r²SCAN+rVV10": 199.0, "r²SCAN": 199.0, "PBEsol": 196.0, "LDA": 215.0, "HSE06": 198.0}, {"member": "Y", "r²SCAN+rVV10": 187.0, "r²SCAN": 187.0, "PBEsol": 184.0, "LDA": 201.0, "HSE06": 187.0}], "agreement": {"margin": 1.5, "all methods": {"on_each_member's_sign": {"agree": 6, "disagree": 0}, "on_each_pair's_order": {"agree": 14, "disagree": 0, "too_close_to_tell": 1}}, "r²SCAN against r²SCAN+rVV10": {"on_each_member's_sign": {"agree": 6, "disagree": 0}, "on_each_pair's_order": {"agree": 14, "disagree": 0, "too_close_to_tell": 1}, "mean_difference": -1.17, "mean_absolute_difference_as_percent_of_the_mean_size": 0.6, "mean_absolute_difference_in_changes_between_members_as_percent_of_their_mean_size": 9.3}, "PBEsol against r²SCAN+rVV10": {"on_each_member's_sign": {"agree": 6, "disagree": 0}, "on_each_pair's_order": {"agree": 14, "disagree": 0, "too_close_to_tell": 1}, "mean_difference": -5.0, "mean_absolute_difference_as_percent_of_the_mean_size": 2.4, "mean_absolute_difference_in_changes_between_members_as_percent_of_their_mean_size": 15.1}, "LDA against r²SCAN+rVV10": {"on_each_member's_sign": {"agree": 6, "disagree": 0}, "on_each_pair's_order": {"agree": 14, "disagree": 0, "too_close_to_tell": 1}, "mean_difference": 14.5, "mean_absolute_difference_as_percent_of_the_mean_size": 7.0, "mean_absolute_difference_in_changes_between_members_as_percent_of_their_mean_size": 5.8}, "HSE06 against r²SCAN+rVV10": {"on_each_member's_sign": {"agree": 6, "disagree": 0}, "on_each_pair's_order": {"agree": 14, "disagree": 0, "too_close_to_tell": 1}, "mean_difference": -2.67, "mean_absolute_difference_as_percent_of_the_mean_size": 1.3, "mean_absolute_difference_in_changes_between_members_as_percent_of_their_mean_size": 16.0}}}]}